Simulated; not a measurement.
{"step": "H2O* + Cl* → HCl* + OH*", "face": "tetragonal WSi₂(112)", "about": "Part of a network of reactions for the thermal atomic layer deposition of WSi2 on itself. The slab was cut from the crystal at rev-vdW-DF2's lattice (a = 3.226, c = 7.858 Å), and is 8.4 Å thick, with its lowest 57% of atoms held and Si outermost. In rev-vdW-DF2 it had the lowest surface energy of 19 endings of 9 low-index faces that aren't polar, each in its smallest cell, at chemical potentials midway between those of the film's equilibria with its two neighbouring solids. In rev-vdW-DF2's tests of this slab with Cl, CO and an adatom, a finer k-mesh than the energies' moved an energy of adsorption by up to 0.005 eV (0.3%), a wider cell (where the site was the same) by 0.04 eV (2.4%), and more held layers by 0.09 eV (5.5%), where the percentages are of those energies' mean size. Its outer atoms shift off their symmetric places, in patterns that lie within 0.02 eV a cell of one another. The film is taken to be this form of the crystal, though it may grow in another, or be amorphous.", "method": "Plane-wave PAW DFT in our DFT code. rev-vdW-DF2 made the structures and vibrations, from starts that learned potentials proposed, and r²SCAN+rVV10, optB88-vdW and RPBE are single points on those structures. optB88-vdW is close kin to rev-vdW-DF2, so their agreement shows little, and RPBE has no dispersion, so it binds large fragments too weakly. A star marks what is adsorbed. Each fragment is alone in its cell on a clean face, where a film that grows is crowded and rough. Energies are electronic, with no zero-point energy unless they say so. The slab is W24Si60, with its lowest 48 atoms held, in a cell of 1.24 nm² by 25 Å, with a dipole correction. Its k-mesh is 2×2 shifted for structures and 3×3 for energies, which are extrapolated from a Gaussian smearing of 0.2 eV. Each energy had a search for lower electronic states. rev-vdW-DF2's also tested for a magnet, and the other methods have spin only where it found one. Wavenumbers are with the slab held still, so by the reduced mass the stretch of a bond to one of its atoms is too low, by up to about half where that atom is much the lighter. Reactants and products are each at their lowest found, and apart, from runs that aren't among those timed here. Atoms count as bonded within 1.22 times the sum of their covalent radii plus 0.1 Å, and hollows of different stacking aren't told apart.", "search": "The learned potential PET-MAD began 18 scans and 40 guesses with the bonds half made, and refined the lowest, which it also tried at 24 other places. Another learned potential climbed from 32 copies of the lowest tops. DFT tried 3 of the lowest paths, and a lower one may exist. Moves between sites and conformers are taken to be faster than the step. One calculator jumped between all these structures, which is the likely cause of any warning on its trajectory's energy.", "known_errors": ["Against 15 barriers of small molecules on Ru, Rh, Ir and NiAl, derived from measurements (three are those of functionals that match molecular beams, one of them RPBE), the mean absolute error was 0.41 eV (46% of the mean size) in rev-vdW-DF2, 0.50 (55%) in r²SCAN+rVV10, 0.35 (39%) in optB88-vdW and 0.16 (18%) in RPBE. On average rev-vdW-DF2 put the 7 from the gas 0.56 eV (77%) too low, the 5 splittings on the surface 0.29 eV (31%) too low and the 3 recombinations 0.28 eV (22%) too high. In rev-vdW-DF2, 29 differences between them of over 0.2 eV (0.87 on average) were 58% off, and 86% had the right sign. So rev-vdW-DF2 missed our pass mark (0.2 eV and 25%, with differences under 50% off and 85% right in sign). RPBE met it. Trends between faces are barely tested. No measured case had a halogen, a precursor or a large ligand, or was on Mo or a silicide.", "A random 162 steps were searched again on PET-MAD alone, about three times as hard and from another seed. In rev-vdW-DF2 its top was over 0.1 eV lower (about 14% of a typical barrier) in 24, and that much higher in 11. Only 10 of the lower ones were converged saddles that lead to the products, and those were at most 0.5 eV lower.", "As a test of the program alone, VASP made r²SCAN+rVV10 single points on the same structures for 1099 steps of smaller fragments without spin. Its barriers differed from our DFT code's by a mean 0.004 eV (0.6% of their mean size), and by at most 0.03."], "outcome": "The top is a saddle that was converged on DFT's forces, with a negative curvature along its mode. DFT relaxations from its two sides gave the structures before and after it. Those could stop at 0.05 eV/Å, so either may be a shelf and no true minimum.", "top_above_the_reactants_eV": {"rev-vdW-DF2": 0.28, "r²SCAN+rVV10": 0.36, "optB88-vdW": 0.27, "RPBE": 0.4, "range": "0.13 eV, 40% of their mean size (0.09 eV without RPBE)"}, "reaction_energy_eV": {"rev-vdW-DF2": 0.32, "r²SCAN+rVV10": 0.42, "optB88-vdW": 0.27, "RPBE": 0.3, "range": "0.15 eV, 46% of their mean size (0.15 eV without RPBE)", "signs": "agree"}, "rates": {"about": "By transition-state theory, at kT/h over the highest in free energy of the top and the two sides, with no tunnelling, diffusion or count of equivalent paths. Where two fragments meet, a constant is per site, and is to be multiplied by both coverages. The adsorbate's atoms vibrate harmonically on a rigid slab, with imaginary modes and those under 50 cm⁻¹ raised to that, which understates the entropy of what is loosely bound.", "°C": [200, 300, 400], "forward": {"rev-vdW-DF2_zero_point_change_to_the_top_eV": -0.13, "rev-vdW-DF2_prefactor_over_the_top_at_300_°C_per_s": "6.6e+11", "log10_rate_constant_per_s": {"rev-vdW-DF2": [10.3, 10.5, 10.7], "r²SCAN+rVV10": [9.5, 9.8, 10.1], "optB88-vdW": [10.4, 10.6, 10.8], "RPBE": [8.9, 9.4, 9.8], "range": [1.5, 1.2, 1.0], "range_without_RPBE": [0.9, 0.8, 0.7]}}, "backward": {"rev-vdW-DF2_zero_point_change_to_the_top_eV": -0.02, "rev-vdW-DF2_prefactor_over_the_top_at_300_°C_per_s": "2.8e+11", "log10_rate_constant_per_s": {"rev-vdW-DF2": [12.2, 12.0, 11.9], "r²SCAN+rVV10": [12.4, 12.2, 12.0], "optB88-vdW": [11.7, 11.6, 11.5], "RPBE": [10.5, 10.6, 10.7], "range": [1.9, 1.6, 1.3], "range_without_RPBE": [0.7, 0.6, 0.5]}}}, "in_rev-vdW-DF2": {"apart": {"H2O*": "O to 1 Si", "Cl*": "Cl to 1 Si", "HCl*": "no bond to the slab", "OH*": "O to 1 Si"}, "along_the_path": {"before": {"eV_against_the_top_on_the_structures_mesh": -0.38, "parting_O1–H2_Å": 0.99, "forming_H2–Cl4_Å": 2.67, "bonded": "O to 1 Si; Cl to 1 Si"}, "top": {"eV_against_the_top_on_the_structures_mesh": 0.0, "parting_O1–H2_Å": 1.32, "forming_H2–Cl4_Å": 1.5, "bonded": "O to 1 Si"}, "after": {"eV_against_the_top_on_the_structures_mesh": -0.11, "parting_O1–H2_Å": 1.78, "forming_H2–Cl4_Å": 1.33, "bonded": "O to 1 Si"}}, "at_the_top": {"bonds_to_the_slab_Å": {"O1–Si(s)": [1.77]}, "own_bonds_Å": {"O1–H3": 0.98, "H2–Cl4": 1.5}, "bader_charge_e": -0.78, "bader_charges_e": {"O1": -1.31, "H2": 0.48, "H3": 0.57, "Cl4": -0.53}, "work_function_eV": {"clean": 4.63, "with_it": 4.59}, "largest_move_of_a_slab_atom_Å": 0.26, "wavenumbers_cm-1": "372i 47 96 139 182 373 453 788 823 968 1225 3592", "structure_Å": "O1 0.00 0.00 1.78; H2 -0.75 1.05 2.09; H3 -0.48 -0.77 2.16; Cl4 -1.66 2.19 2.44; Si(s) 0.32 -0.18 0.05"}}, "notes": ["In rev-vdW-DF2, r²SCAN+rVV10 the top lies below the reactants or the products, so the barrier is only the rise to the higher of those."], "notes_on_the_results": {"doubts": ["The minimum just before the top, with the reactants side by side, lies 0.12 eV below them apart, so the barrier from there is that much higher."]}, "run_times": ["a search for a fragment's poses with the learned potential PET-MAD (87 atoms): 291 s on 16 vCPUs (AMD EPYC).", "a search for a step's saddles with the learned potential PET-MAD (88 atoms): 2,217 s on 16 vCPUs (AMD EPYC).", "rev-vdW-DF2 search for a saddle and its ends in our DFT code, with the learned potential PET-MAD choosing the steps (88 atoms): 864 s on 16 vCPUs (AMD EPYC).", "rev-vdW-DF2 relaxation of a slab in our DFT code (84 atoms): 26 s on 16 vCPUs (AMD EPYC).", "rev-vdW-DF2 single point on a slab in our DFT code, with a search for lower electronic states, 3 runs (84 to 88 atoms): 16 to 230 s each on 16 vCPUs (AMD EPYC).", "r²SCAN+rVV10 single point on a slab in our DFT code, with a search for lower electronic states, 2 runs (84 to 88 atoms): 82 to 121 s each on 16 vCPUs (AMD EPYC).", "optB88-vdW single point on a slab in our DFT code, with a search for lower electronic states, 2 runs (84 to 88 atoms): 29 to 36 s each on 16 vCPUs (AMD EPYC).", "RPBE single point on a slab in our DFT code, with a search for lower electronic states, 2 runs (84 to 88 atoms): 19 to 42 s each on 16 vCPUs (AMD EPYC).", "searches for saddles and their ends with a learned potential, and not DFT (88 atoms): 7 s on one shared H100.", "rev-vdW-DF2 force constants of an adsorbate by finite differences in our DFT code (88 atoms): 337 s on 16 vCPUs (AMD EPYC)."]}